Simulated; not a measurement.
{"formula": "MnNiRhSn", "space_group": "I-4m2", "property": "Mössbauer parameters", "of": {"nucleus": "119Sn"}, "method": {"name": "r²SCAN", "program": "dft", "known_error": "In our tests its isomer shifts missed 27 measured ones by 0.12 mm/s on average, and its splittings were typically a quarter off, and too large for tin(II)."}, "notes": ["The parameters are for atoms at rest. Velocities are for the γ ray of 23.87 keV. The splitting has the sign of eQVzz, for the excited level's tabulated quadrupole moment Q of −132 mb (Stone, IAEA, INDC(NDS)-0833, 2021).", "The hyperfine field rests on the calculated magnetic order, leaves out its orbital and dipolar parts, and isn't given as a value. At Sb in Pd₂MnSb it was 15% too large (Phys. Rev. C 13, OSTI 7362589).", "The isomer shift is against CaSnO₃ or SnO₂, from the density at the nucleus by a straight line that is fitted to the measured shifts of 27 sites. How well it ranks similar crystals hasn't been tested.", "Spin–orbit coupling is left out, which can move the gradients at and beside Sn. In our tests it moved some heavy elements' by next to nothing, and Bi's in Bi₂Se₃ by over half.", "The gradients are those of the magnetic state, whose order, uneven filling of the orbitals or slight distortion can give a site a gradient or an asymmetry that the structure's symmetry forbids.", "The remaining notes are on the crystal's structure and ground state.", "r²SCAN can give a metal moments that are too large, or that the real one lacks, and can choose the wrong order."], "structure": {"cell": {"a": 4.149, "c": 6.783}, "sites": [["Mn", "2a", 0, 0, 0], ["Ni", "2c", 0, 0.5, 0.25], ["Rh", "2d", 0, 0.5, 0.75], ["Sn", "2b", 0, 0, 0.5]], "relaxed_in": "r²SCAN", "starting_structure": "a calculated one from the Alexandria database"}, "values": {"sites": {"Sn": {"isomer_shift_mm_per_s": 1.28, "quadrupole_splitting_mm_per_s": 0.02, "Vzz_1e21_V_per_m2": -0.23, "asymmetry": 0, "Vzz_axis": "along c", "contact_hyperfine_field_T": null}}}, "ground_state": {"method": "r²SCAN", "program": "dft", "energy_above_hull_meV_per_atom": 37, "magnetic_order": "ferromagnetic"}, "notes_on_the_results": {"notes": ["At Sn the calculation gives a contact hyperfine field of +10.9 T, counted as positive along the crystal's net spin moment.", "By Löwdin's projections, Sn's valence shell holds 1.39 s and 3.18 p electrons, of which the p orbital along the axis of Vzz holds 1.06 electrons, and the two across it 1.06 each on average. These counts move charge from anions to cations, so they compare only between sites with like neighbours, and to about 0.03 electron. In our tests an imbalance of under 0.2 electron followed the gradient poorly. In a few test crystals an s electron was worth about +3.6 mm/s of shift, and a p electron −0.4."]}, "run_times": {"this_property": ["r²SCAN single point with electric field gradients, 2 runs (4 atoms, spin-polarised): 63 s (6,912 k-points) and 2.5 min (18,000 k-points) on 16 vCPUs.", "r²SCAN single point (4 atoms, 3,888 k-points, spin-polarised): 3.4 min on 4 vCPUs (Intel Xeon).", "Together these used 71 vCPU-minutes."]}}